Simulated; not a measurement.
{"fragment": "CH2C(CH)N", "formula": "C3H3N", "face": "θ-CuAl₂(001)", "about": "Part of a network of reactions for the thermal atomic layer deposition of CuAl2 on itself. The slab was cut from the crystal at rev-vdW-DF2's lattice (a = 6.044, c = 4.870 Å), and is 7.1 Å thick, with its lowest 55% of atoms held and Al outermost. In rev-vdW-DF2 it had the lowest surface energy of 29 endings of 9 low-index faces that aren't polar, each in its smallest cell, at chemical potentials midway between those of the film's equilibria with its two neighbouring solids. In rev-vdW-DF2's tests of this slab with Cl, CO and an adatom, a finer k-mesh than the energies' moved an energy of adsorption by up to 0.07 eV (5.8%), a wider cell (where the site was the same) by 0.02 eV (1.8%), and more held layers by 0.10 eV (8.0%), where the percentages are of those energies' mean size. The film is taken to be this form of the crystal, though it may grow in another, or be amorphous.", "method": "Plane-wave PAW DFT. rev-vdW-DF2 made the structures and vibrations, from starts that learned potentials proposed, and r²SCAN+rVV10, optB88-vdW and RPBE are single points on those structures. optB88-vdW is close kin to rev-vdW-DF2, so their agreement shows little, and RPBE has no dispersion, so it binds large fragments too weakly. A star marks what is adsorbed. Each fragment is alone in its cell on a clean face, where a film that grows is crowded and rough. Energies are electronic, with no zero-point energy unless they say so. The slab is Al64Cu24, with its lowest 48 atoms held, in a cell of 1.46 nm² by 25 Å, with a dipole correction. Its k-mesh is 3×3 for structures and 3×3 for energies, which are extrapolated from a Gaussian smearing of 0.2 eV. Each energy had a search for lower electronic states. rev-vdW-DF2's also tested for a magnet, and the other methods have spin only where it found one. Free molecules and solids were relaxed in rev-vdW-DF2 too, in cells and meshes of their own, and each method has one cutoff for them and the slab. Atoms count as bonded within 1.22 times the sum of their covalent radii plus 0.1 Å, and hollows of different stacking aren't told apart. Wavenumbers are with the slab held still, so by the reduced mass the stretch of a bond to one of its atoms is too low, by up to about half where that atom is much the lighter.", "search": "The learned potential PET-MAD relaxed 112 starts, which were made by docking it at random sites. It then tried 64 changes to the lowest. Another learned potential relaxed 144 more starts. DFT relaxed 5 of the proposed structures.", "known_errors": ["Against 9 binding energies of H, O and small molecules on Ru, Rh and Ir, derived from measurements, the mean absolute error was 0.33 eV (29% of the mean size) in rev-vdW-DF2, 0.49 (43%) in r²SCAN+rVV10, 0.33 (29%) in optB88-vdW and 0.29 (25%) in RPBE. In rev-vdW-DF2, all of them were too strong. RPBE's error is mostly that of NH₃ and two alkanes, which it binds too weakly or not at all. In rev-vdW-DF2, 7 differences between them of over 0.2 eV (0.61 on average) were 25% off, and 100% had the right sign. So rev-vdW-DF2 missed our pass mark (0.2 eV and 25%, with differences under 50% off and 85% right in sign). Trends between faces are barely tested. No measured case had a halogen, a precursor or a large ligand, or was on Mo or a compound.", "A random 75 early fragments were searched again, about three times as hard and from another seed. In rev-vdW-DF2 that found a state over 0.1 eV lower (3% of a mean formation energy) in 6 of them, by at most 0.8 eV. The larger ones among them had had about 50 to 65 starts on PET-MAD, where later ones have 112."], "first_starts_that_became_something_else_on_PET-MAD": {"cyclo[C(CH2)CHN]*": 7, "cyclo[C(CH)CH2N]*": 4, "cyclo[C(N)CH2CH]*": 2, "CH2CHCN*": 1}, "formation_energy_eV": {"reaction": "3 CH4(g) + NH3(g) → CH2C(CH)N* + 6 H2(g)", "rev-vdW-DF2": 2.9, "r²SCAN+rVV10": 3.36, "optB88-vdW": 2.6, "RPBE": 4.02, "range": "1.42 eV, 44% of their mean size (0.76 eV without RPBE)", "signs": "agree"}, "in_rev-vdW-DF2": {"bonded": "C to 2 Al; C to 1 Al (×2); N to 2 Al", "bonds_to_the_slab_Å": {"C1–Al(s)": [2.04, 2.06], "C3–Al(s)": [2.4], "C4–Al(s)": [2.05], "N7–Al(s)": [1.89, 1.95]}, "own_bonds_Å": {"C1–H2": 1.1, "C1–C3": 1.47, "C3–C4": 1.45, "C4–H5": 1.1, "C4–H6": 1.1, "C3–N7": 1.34}, "bader_charge_e": -2.96, "bader_charges_e": {"C1": -1.2, "H2": 0.03, "C3": 0.46, "C4": -0.56, "H5": 0.02, "H6": 0.02, "N7": -1.73}, "work_function_eV": {"clean": 4.06, "with_it": 4.03}, "largest_move_of_a_slab_atom_Å": 1.01, "poses_and_their_eV_above_it_on_the_structures_mesh": [["C to 2 Al; C to 1 Al (×2); N to 2 Al", 0.0], ["C to 2 Al; C to 1 Al (×2); N to 2 Al", 0.22], ["C to 2 Al; C to 1 Al; N to 3 Al", 0.24], ["C to 2 Al; N to 2 Al", 0.3], ["C to 1 Al (×2); N to 2 Al", 0.42]], "structure_Å": "C1 0.00 0.00 1.85; H2 -0.32 0.49 2.79; C3 0.37 -1.42 1.95; C4 -0.53 -2.48 2.37; H5 -1.38 -2.15 2.99; H6 -0.05 -3.38 2.76; N7 1.53 -1.69 1.32; Al(s) -1.34 0.47 0.40; Al(s) 1.68 0.14 0.68; Al(s) -1.15 -2.92 0.47; Al(s) 2.21 -3.12 0.29"}, "notes_on_the_results": {"doubts": ["It moves an atom of the slab by 1.01 Å, so it doesn't simply lie on the face as that was cut."]}, "run_times": ["a search for a fragment's poses with the learned potential PET-MAD (95 atoms): 608 s on 16 vCPUs (Intel Xeon).", "relaxations with a learned potential, and not DFT (95 atoms): 20 s on one shared H100.", "rev-vdW-DF2 relaxation of a slab, 6 runs (88 to 95 atoms): 45 to 258 s each on 16 vCPUs (AMD EPYC, Intel Xeon).", "rev-vdW-DF2 single point on a slab, with a search for lower electronic states, 3 runs (88 to 95 atoms): 29 to 250 s each on 16 vCPUs (AMD EPYC).", "r²SCAN+rVV10 single point on a slab, with a search for lower electronic states, 2 runs (88 to 95 atoms): 112 to 357 s each on 16 vCPUs (AMD EPYC, Intel Xeon).", "optB88-vdW single point on a slab, with a search for lower electronic states, 2 runs (88 to 95 atoms): 32 to 63 s each on 16 vCPUs (AMD EPYC, Intel Xeon).", "RPBE single point on a slab, with a search for lower electronic states, 2 runs (88 to 95 atoms): 34 to 62 s each on 16 vCPUs (AMD EPYC, Intel Xeon).", "rev-vdW-DF2 force constants of an adsorbate by finite differences in the DFT code, 2 runs (95 atoms): 448 to 663 s each on 16 vCPUs (AMD EPYC)."]}